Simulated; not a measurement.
{"material": "amorphous Si₀.₆Ta₀.₄O₁.₆N₀.₄ on monolayer WS₂", "family": "amorphous insulators on monolayer channels", "design": {"channel": "WS2", "host": "Si", "guest": "Ta", "share": 0.4, "nitrogen": 0.2}, "what": "one periodic stack of amorphous Si₀.₆Ta₀.₄O₁.₆N₀.₄ and monolayer WS₂, with two interfaces", "formula": "Ta16W12H8N16O68S24Si24", "method": "A stack is periodic, with one perfect trigonal prismatic sheet of 12 formula units between the two faces of a film of the insulator. The film was melted and quenched alone by the learned potential PET-MAD, with every mass set to 25 u, and four hydrogens on each face, which extra anions balance (two H₂O in an oxide). Restraints kept it within 21 Å, the anions apart, and each hydrogen on an anion near its face. That potential, with D3's dispersion, laid the sheet on the film and set the stack's height. Then r²SCAN+rVV10 relaxed its atoms for up to about eight steps at Γ, and r²SCAN at one other k-point lined up the sheet and the film's middle by the potentials at their atoms. The insulator's edges are medians over 6 cells of the glass alone, which PET-MAD quenched and r²SCAN relaxed. They are from PBE0 with 1/ε∞ of exact exchange, in one snapshot of PET-MAD's zero-point and 300 K vibrations. The sheet is cut from the 2H crystal, as r²SCAN+rVV10 relaxes that. Its edges are the free sheet's in HSE06, each moved as spin–orbit coupling moves r²SCAN's. The code is our DFT code, but for the crystal, the spin–orbit shifts and the glass's ε∞, which are VASP's.", "check_against_measurements": {"summary": "This method failed its check, against 20 barriers for holes by photoemission on MoS₂ and WS₂ of one or more layers. A change of insulator was 1.31 eV off (root mean square), where 0.5 was allowed and predicting no change gives 1.28. The values were 1.0 eV off, and the worst, one each of TiO₂ and ZnO, 2.5 eV. Three changes of channel on silica were 0.95 eV off, against 0.57. Six conduction edges by internal photoemission were from 0.4 eV too low to 1.4 eV too high. These figures are from before hydrogen was tethered to the anions in the melt. The channel's gap, which the barrier for electrons subtracts, is unchecked, as are the density, the permittivity and the bonds.", "properties": {}}, "caveats": ["The barriers rest on the dipoles of the film's faces, which the potential and the assumed amount of hydrogen set, and the standard errors leave that out. The potential feels no long-range field, and nothing keeps a film unpolarised. So a stack's barriers are for the film's middle, between faces whose own can differ by 2 eV. An insulator that is grown on a sheet may meet it quite differently, and its screening of the sheet's gap isn't included.", "A stack has a gap if r²SCAN gives it over 0.3 eV at its one k-point. The others are averaged in, and the mean is unsound if they are the majority.", "By our own rule, a cell is partly crystallised if its cations' strongest Bragg peak is over half a perfect crystal's. Glassy ones have 0.15 to 0.4 of it, and some lie between.", "The hybrid's gaps of these glasses can miss those of real films by about 2 eV either way. Silica's is 9.9 eV against a measured 8.9 (Afanas'ev and Stesmans, 2000).", "The quick quench leaves defects in some films, such as molecules of water, or silicon with under four anions."], "against_photoemission": "This very pair wasn't compared. In the check's SiO₂ on monolayer WS₂, the barrier for holes is 0.97 eV above one group's measured value. In the check's SiO₂ on multilayer WS₂, the insulator's conduction edge over the channel's valence edge is 0.59 eV above one group's measured value, and the barrier for holes is 0.85 eV above one group's measured value. Nitrogen moves the valence edge, and this design may miss by another amount.", "this_stack": {"electron_barrier_ev": 0.647, "hole_barrier_ev": 2.737, "r2scan_gap_at_one_k_point_ev": 1.867}, "mean_of_all_stacks": {"electron_barrier_ev": 1.044, "hole_barrier_ev": 2.334, "percent_with_a_gap": 81.25}, "partly_crystallised": false, "strongest_bragg_peak_of_the_cations": 0.195, "closest_pair_across_without_hydrogen": {"atoms": "S–O", "angstrom": 2.93}, "hydrogens_on_no_anion": 0, "oxygens_with_two_or_more_hydrogens": 1, "silicons_with_under_four_anions": 0, "quench_ps": 14.4, "structure_from_learned_potential": {"lattice_angstrom": [[10.97, 0.0, 0.0], [-5.485, 9.5, 0.0], [0.0, 0.0, 27.658]], "sites_fractional": [["W", 0.1536, 0.6667, 0.0558], ["S", 0.8203, 0.3336, 0.9988], ["S", 0.8207, 0.3338, 0.1117], ["W", 0.3208, 0.9997, 0.0558], ["S", 0.9876, 0.6664, 0.9993], ["S", 0.9863, 0.6661, 0.1123], ["W", 0.1534, 0.1671, 0.0553], ["S", 0.82, 0.8324, 0.0003], ["S", 0.8209, 0.8356, 0.111], ["W", 0.3203, 0.5001, 0.0557], ["S", 0.9874, 0.1668, 0.9986], ["S", 0.9868, 0.1678, 0.1113], ["W", 0.487, 0.8336, 0.0559], ["S", 0.1543, 0.5012, 0.9991], ["S", 0.1533, 0.4999, 0.1122], ["W", 0.4868, 0.3329, 0.0553], ["S", 0.1532, 0.9991, 0.9993], ["S", 0.1532, 0.0001, 0.1118], ["W", 0.6526, 0.6653, 0.0558], ["S", 0.3204, 0.3336, 0.999], ["S", 0.3204, 0.3331, 0.1119], ["W", 0.8203, 0.0019, 0.0551], ["S", 0.4875, 0.6671, 0.9994], ["S", 0.4874, 0.6666, 0.1124], ["W", 0.6535, 0.1664, 0.0555], ["S", 0.32, 0.8329, 0.9993], ["S", 0.32, 0.8332, 0.1125], ["W", 0.8207, 0.5002, 0.0554], ["S", 0.4867, 0.1662, 0.999], ["S", 0.4875, 0.1676, 0.112], ["W", 0.9875, 0.832, 0.0557], ["S", 0.6541, 0.5002, 0.9989], ["S", 0.6531, 0.4985, 0.1114], ["W", 0.9874, 0.3337, 0.0551], ["S", 0.6529, 0.9998, 0.9991], ["S", 0.6546, 0.0009, 0.112], ["Ta", 0.4298, 0.5786, 0.4023], ["Ta", 0.211, 0.2152, 0.7244], ["Si", 0.9547, 0.0157, 0.7923], ["Ta", 0.9926, 0.7226, 0.843], ["O", 0.8902, 0.7536, 0.4148], ["N", 0.5477, 0.7718, 0.3825], ["O", 0.0876, 0.5464, 0.7475], ["N", 0.7611, 0.8902, 0.4513], ["Si", 0.3549, 0.1441, 0.4821], ["Si", 0.4775, 0.9993, 0.6956], ["Si", 0.123, 0.3225, 0.8126], ["O", 0.2647, 0.5706, 0.4302], ["O", 0.5225, 0.5147, 0.7746], ["Si", 0.3104, 0.0491, 0.3053], ["O", 0.3413, 0.7064, 0.2657], ["O", 0.2152, 0.2839, 0.3735], ["O", 0.528, 0.0641, 0.5397], ["Ta", 0.4461, 0.5837, 0.8216], ["Ta", 0.1119, 0.7558, 0.6197], ["N", 0.2786, 0.085, 0.5366], ["N", 0.0828, 0.6743, 0.2412], ["O", 0.9216, 0.5891, 0.6164], ["O", 0.1149, 0.7181, 0.8929], ["Ta", 0.6687, 0.3802, 0.3284], ["O", 0.7658, 0.137, 0.8621], ["N", 0.5047, 0.7117, 0.6226], ["O", 0.269, 0.0833, 0.3576], ["O", 0.4063, 0.3225, 0.7033], ["O", 0.2429, 0.6968, 0.6248], ["O", 0.7975, 0.8698, 0.6419], ["Ta", 0.9546, 0.0478, 0.6279], ["O", 0.0228, 0.3865, 0.8267], ["O", 0.3003, 0.5652, 0.6918], ["O", 0.7958, 0.3133, 0.6199], ["O", 0.866, 0.7123, 0.9036], ["Ta", 0.1313, 0.3425, 0.3238], ["O", 0.3886, 0.0219, 0.4621], ["Ta", 0.501, 0.7362, 0.3035], ["O", 0.7298, 0.0514, 0.3671], ["O", 0.1597, 0.9983, 0.2761], ["O", 0.2563, 0.2787, 0.2635], ["O", 0.9424, 0.194, 0.5964], ["O", 0.7738, 0.6689, 0.2021], ["O", 0.0671, 0.7801, 0.6846], ["Si", 0.1125, 0.1138, 0.261], ["O", 0.0169, 0.0218, 0.3995], ["O", 0.7168, 0.2543, 0.2905], ["O", 0.0558, 0.1583, 0.8267], ["O", 0.2718, 0.425, 0.8402], ["Si", 0.175, 0.6286, 0.2776], ["N", 0.8992, 0.5483, 0.8138], ["O", 0.2526, 0.9592, 0.6189], ["Si", 0.1444, 0.4689, 0.7122], ["O", 0.7938, 0.5042, 0.3744], ["O", 0.3416, 0.5333, 0.3394], ["O", 0.0836, 0.7991, 0.5534], ["O", 0.5856, 0.311, 0.7742], ["N", 0.8418, 0.3092, 0.7541], ["Si", 0.6586, 0.7297, 0.6163], ["O", 0.0459, 0.4063, 0.6637], ["N", 0.822, 0.0326, 0.7719], ["N", 0.0213, 0.3749, 0.3691], ["O", 0.7062, 0.7686, 0.5567], ["O", 0.161, 0.6613, 0.3374], ["O", 0.7312, 0.5232, 0.4657], ["O", 0.1257, 0.1486, 0.6605], ["Si", 0.4229, 0.3218, 0.2642], ["Ta", 0.7841, 0.8092, 0.8796], ["Si", 0.663, 0.5771, 0.2442], ["O", 0.9922, 0.5873, 0.4362], ["N", 0.9012, 0.8614, 0.8247], ["O", 0.5488, 0.3023, 0.5978], ["O", 0.1207, 0.4604, 0.275], ["Si", 0.6829, 0.284, 0.7373], ["Ta", 0.6115, 0.0842, 0.3239], ["N", 0.142, 0.8211, 0.797], ["Si", 0.9593, 0.4536, 0.7868], ["O", 0.5194, 0.4315, 0.2231], ["O", 0.8605, 0.1444, 0.6794], ["N", 0.1435, 0.3366, 0.7481], ["Ta", 0.1585, 0.9013, 0.7386], ["N", 0.0761, 0.0215, 0.7483], ["O", 0.5147, 0.4589, 0.4046], ["Si", 0.4703, 0.353, 0.7593], ["O", 0.4257, 0.8348, 0.6944], ["Si", 0.4986, 0.9831, 0.4878], ["N", 0.6256, 0.1094, 0.7257], ["Si", 0.9236, 0.9017, 0.4394], ["O", 0.6045, 0.9304, 0.2877], ["Si", 0.6682, 0.9355, 0.4103], ["Si", 0.5617, 0.4593, 0.4612], ["N", 0.6014, 0.668, 0.2749], ["Ta", 0.7269, 0.448, 0.6289], ["Si", 0.9088, 0.2771, 0.6397], ["Si", 0.1851, 0.1335, 0.3929], ["O", 0.4098, 0.7052, 0.796], ["O", 0.6782, 0.5921, 0.6259], ["O", 0.6984, 0.3959, 0.6934], ["Ta", 0.1095, 0.554, 0.3943], ["O", 0.0193, 0.9912, 0.5764], ["O", 0.402, 0.9736, 0.3153], ["O", 0.0216, 0.153, 0.2984], ["O", 0.3206, 0.2429, 0.7841], ["O", 0.3492, 0.0176, 0.7192], ["O", 0.0162, 0.927, 0.4875], ["O", 0.5092, 0.0583, 0.6402], ["O", 0.7476, 0.515, 0.2754], ["O", 0.5876, 0.6821, 0.8694], ["O", 0.4166, 0.1706, 0.2659], ["O", 0.8177, 0.9744, 0.9098], ["O", 0.6126, 0.0187, 0.4453], ["O", 0.0354, 0.0712, 0.2096], ["Si", 0.3805, 0.7036, 0.6565], ["Ta", 0.6132, 0.7674, 0.5015], ["Ta", 0.4285, 0.1044, 0.5884], ["O", 0.5, 0.3852, 0.3161], ["O", 0.2504, 0.1592, 0.4458], ["Si", 0.8503, 0.594, 0.4242], ["O", 0.4912, 0.3042, 0.4852], ["O", 0.5786, 0.2086, 0.366], ["N", 0.5133, 0.5824, 0.4775], ["O", 0.4766, 0.8265, 0.5032], ["Si", 0.1059, 0.9509, 0.5371], ["Si", 0.7931, 0.1339, 0.7367], ["H", 0.0715, 0.034, 0.1852], ["H", 0.9764, 0.6218, 0.2429], ["H", 0.7697, 0.7492, 0.19], ["H", 0.1182, 0.776, 0.2327], ["H", 0.2036, 0.7316, 0.8817], ["H", 0.7724, 0.0991, 0.8303], ["H", 0.8018, 0.05, 0.8935], ["H", 0.8415, 0.2339, 0.8608]]}, "structure_after_r2scan": {"lattice_angstrom": [[10.97, 0.0, 0.0], [-5.485, 9.5, 0.0], [0.0, 0.0, 27.658]], "sites_fractional": [["W", 0.1158, 0.6598, 0.0538], ["S", 0.7823, 0.3266, 0.997], ["S", 0.7818, 0.3265, 0.1105], ["W", 0.2825, 0.993, 0.0537], ["S", 0.9499, 0.6591, 0.9971], ["S", 0.9491, 0.6591, 0.1105], ["W", 0.1146, 0.1599, 0.0536], ["S", 0.7804, 0.8245, 0.9979], ["S", 0.7817, 0.8269, 0.1098], ["W", 0.2817, 0.4926, 0.0539], ["S", 0.949, 0.1618, 0.997], ["S", 0.9483, 0.1606, 0.1104], ["W", 0.4493, 0.8266, 0.054], ["S", 0.1158, 0.4934, 0.997], ["S", 0.1157, 0.4933, 0.1108], ["W", 0.4482, 0.3256, 0.0534], ["S", 0.1151, 0.9924, 0.997], ["S", 0.1149, 0.9926, 0.1101], ["W", 0.6138, 0.6577, 0.0539], ["S", 0.2813, 0.3262, 0.9968], ["S", 0.2818, 0.3255, 0.1105], ["W", 0.7821, 0.9944, 0.0535], ["S", 0.448, 0.6592, 0.9972], ["S", 0.4483, 0.6592, 0.1108], ["W", 0.6153, 0.1595, 0.0536], ["S", 0.2828, 0.8264, 0.9971], ["S", 0.2826, 0.8268, 0.1107], ["W", 0.7823, 0.4933, 0.0537], ["S", 0.4487, 0.1591, 0.9967], ["S", 0.4488, 0.1597, 0.1104], ["W", 0.9487, 0.8248, 0.0536], ["S", 0.6153, 0.4926, 0.9967], ["S", 0.6143, 0.491, 0.1101], ["W", 0.9492, 0.3273, 0.0539], ["S", 0.6154, 0.9932, 0.9967], ["S", 0.6159, 0.9936, 0.1106], ["Ta", 0.4291, 0.576, 0.4059], ["Ta", 0.2339, 0.2178, 0.7218], ["Si", 0.9821, 0.0246, 0.7898], ["Ta", 0.0072, 0.7209, 0.8409], ["O", 0.8829, 0.7527, 0.4194], ["N", 0.5475, 0.768, 0.3861], ["O", 0.1166, 0.556, 0.7404], ["N", 0.7504, 0.8843, 0.4601], ["Si", 0.354, 0.1431, 0.4841], ["Si", 0.5034, 0.9991, 0.693], ["Si", 0.1545, 0.3363, 0.8075], ["O", 0.2678, 0.5728, 0.4344], ["O", 0.5496, 0.518, 0.7685], ["Si", 0.3058, 0.0449, 0.3102], ["O", 0.344, 0.7051, 0.2697], ["O", 0.2139, 0.2824, 0.378], ["O", 0.5289, 0.0671, 0.5397], ["Ta", 0.4721, 0.5949, 0.8126], ["Ta", 0.1295, 0.7607, 0.6194], ["N", 0.2815, 0.0876, 0.5392], ["N", 0.0913, 0.6827, 0.2464], ["O", 0.9347, 0.5945, 0.6163], ["O", 0.123, 0.7068, 0.8903], ["Ta", 0.6656, 0.3791, 0.334], ["O", 0.8009, 0.1564, 0.8618], ["N", 0.5263, 0.7226, 0.6044], ["O", 0.257, 0.0751, 0.362], ["O", 0.4296, 0.3156, 0.6999], ["O", 0.2682, 0.7097, 0.6177], ["O", 0.8044, 0.8744, 0.6428], ["Ta", 0.9675, 0.0535, 0.6299], ["O", 0.0568, 0.4033, 0.8207], ["O", 0.3274, 0.5701, 0.6799], ["O", 0.8126, 0.3187, 0.6179], ["O", 0.8724, 0.7057, 0.8977], ["Ta", 0.1292, 0.3407, 0.3285], ["O", 0.3792, 0.0152, 0.4638], ["Ta", 0.5038, 0.7373, 0.3073], ["O", 0.7302, 0.0464, 0.373], ["O", 0.1583, 0.9976, 0.2794], ["O", 0.2553, 0.2754, 0.2671], ["O", 0.9574, 0.1951, 0.5941], ["O", 0.7727, 0.6603, 0.2054], ["O", 0.0855, 0.7745, 0.6853], ["Si", 0.1102, 0.1124, 0.2646], ["O", 0.0068, 0.0216, 0.4054], ["O", 0.7166, 0.2528, 0.2981], ["O", 0.0855, 0.1718, 0.8218], ["O", 0.3038, 0.4363, 0.8351], ["Si", 0.1783, 0.6298, 0.2823], ["N", 0.9216, 0.555, 0.8068], ["O", 0.2628, 0.9645, 0.6216], ["Si", 0.1753, 0.4786, 0.7054], ["O", 0.7951, 0.5042, 0.3792], ["O", 0.3436, 0.531, 0.3431], ["O", 0.0964, 0.8016, 0.5538], ["O", 0.6052, 0.3082, 0.7727], ["N", 0.8667, 0.3164, 0.7509], ["Si", 0.6831, 0.7345, 0.6135], ["O", 0.0694, 0.4131, 0.6586], ["N", 0.8484, 0.0399, 0.7694], ["N", 0.0235, 0.3786, 0.374], ["O", 0.7412, 0.7622, 0.5558], ["O", 0.1628, 0.6612, 0.3415], ["O", 0.7321, 0.5219, 0.4707], ["O", 0.1456, 0.1561, 0.658], ["Si", 0.4217, 0.3192, 0.2691], ["Ta", 0.805, 0.8182, 0.8759], ["Si", 0.6624, 0.5745, 0.248], ["O", 0.9942, 0.5923, 0.4409], ["N", 0.927, 0.8708, 0.8223], ["O", 0.5615, 0.309, 0.5976], ["O", 0.1222, 0.4609, 0.2802], ["Si", 0.7057, 0.2873, 0.7355], ["Ta", 0.6102, 0.0822, 0.3313], ["N", 0.1627, 0.8282, 0.7976], ["Si", 0.9891, 0.4654, 0.7808], ["O", 0.518, 0.4289, 0.2283], ["O", 0.8834, 0.154, 0.6772], ["N", 0.1758, 0.3496, 0.7429], ["Ta", 0.1807, 0.9011, 0.7381], ["N", 0.1002, 0.0256, 0.7454], ["O", 0.52, 0.4622, 0.4092], ["Si", 0.4939, 0.3542, 0.7558], ["O", 0.4658, 0.839, 0.685], ["Si", 0.4899, 0.9766, 0.4894], ["N", 0.65, 0.1131, 0.7231], ["Si", 0.9137, 0.899, 0.4456], ["O", 0.604, 0.932, 0.2929], ["Si", 0.6641, 0.9281, 0.4164], ["Si", 0.5629, 0.4605, 0.4661], ["N", 0.6038, 0.668, 0.2792], ["Ta", 0.7423, 0.4517, 0.6285], ["Si", 0.9287, 0.2845, 0.6364], ["Si", 0.1761, 0.129, 0.3974], ["O", 0.423, 0.6997, 0.7813], ["O", 0.6892, 0.5946, 0.6294], ["O", 0.7189, 0.401, 0.6927], ["Ta", 0.1118, 0.5578, 0.3993], ["O", 0.0233, 0.9861, 0.5792], ["O", 0.3993, 0.9715, 0.3217], ["O", 0.0218, 0.1521, 0.3032], ["O", 0.3438, 0.2486, 0.7815], ["O", 0.3725, 0.003, 0.72], ["O", 0.0169, 0.9261, 0.4907], ["O", 0.5254, 0.0672, 0.6389], ["O", 0.7438, 0.5118, 0.2807], ["O", 0.6096, 0.7061, 0.8597], ["O", 0.4163, 0.1683, 0.2719], ["O", 0.8485, 0.9844, 0.9077], ["O", 0.6012, 0.013, 0.4464], ["O", 0.0278, 0.0708, 0.2143], ["Si", 0.4057, 0.7108, 0.6453], ["Ta", 0.5987, 0.7552, 0.5165], ["Ta", 0.437, 0.1114, 0.5895], ["O", 0.4957, 0.382, 0.3213], ["O", 0.2471, 0.1588, 0.4494], ["Si", 0.8504, 0.5952, 0.429], ["O", 0.4915, 0.3021, 0.4874], ["O", 0.5744, 0.2074, 0.3721], ["N", 0.5127, 0.581, 0.4839], ["O", 0.4671, 0.8229, 0.5059], ["Si", 0.1104, 0.951, 0.5391], ["Si", 0.818, 0.1414, 0.7351], ["H", 0.0522, 0.0257, 0.1891], ["H", 0.9861, 0.643, 0.2473], ["H", 0.7634, 0.7296, 0.1867], ["H", 0.1405, 0.7681, 0.2252], ["H", 0.2118, 0.7182, 0.8795], ["H", 0.8062, 0.1189, 0.8299], ["H", 0.8356, 0.0632, 0.893], ["H", 0.8769, 0.253, 0.8614]]}, "definitions": "The barrier for holes is the channel's valence edge less the insulator's, and that for electrons is the insulator's conduction edge less the channel's. By our own rule, the glass's valence edge passes over one filled level for every 20 anions, which in oxides usually puts it 0.2 to 0.7 eV under the highest, and with nitrogen can put it further. Its conduction edge passes over up to as many empty levels that are spread over fewer than ten atoms.", "run_times": ["r²SCAN and HSE06 on the channel in our DFT code, 2 runs (3 to 12 atoms): 22 to 28 s each on 16 vCPUs (AMD EPYC, Intel Xeon).", "melt, quench and vibrations of the glass with PET-MAD, 6 runs (105 atoms): 845 to 952 s each on 4 vCPUs (Intel Xeon).", "r²SCAN relaxation of the glass in our DFT code, 6 runs (105 atoms): 141 to 367 s each on 16 vCPUs (AMD EPYC, Intel Xeon).", "levels of the glass in our DFT code, once with HSE06 and twice with dielectric-dependent PBE0, 6 runs (105 atoms): 187 to 433 s each on 16 vCPUs (AMD EPYC, Intel Xeon).", "melt and quench of the film with PET-MAD, 16 runs (132 atoms): 909 to 2,405 s each on 4 vCPUs (AMD EPYC, Intel Xeon).", "relaxation of the sheet on the film with PET-MAD and D3, 16 runs (168 atoms): 237 to 1,228 s each on 4 vCPUs (AMD EPYC, Intel Xeon).", "r²SCAN+rVV10 relaxation of the stack in our DFT code, 16 runs (168 atoms): 63 to 163 s each on 16 vCPUs (AMD EPYC, Intel Xeon)."]}